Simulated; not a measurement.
{"title": "First ligand exchange, on hydroxylated bixbyite In₂O₃(111), with 3.4 bridging OH per nm²: SnI₄ binds at O–H and loses I as HI", "sort": "first ligand exchange", "process": "Steps of this sort occur in a precursor's half-cycle of atomic layer deposition. These molecules and this surface are one of many combinations that were calculated for comparison, and need not be a working process.", "equation": "O–H* + SnI₄ → O–SnI₃* + HI", "notation": "A star marks what is bound to the surface.", "surface": "hydroxylated bixbyite In₂O₃(111), with 3.4 bridging OH per nm²", "molecules": ["SnI₄, tin tetraiodide", "HI, hydrogen iodide"], "series": [{"series": "on several surfaces: SnI₄ binds at X–H and loses I as HI", "what_changes": "the surface", "here": "hydroxylated bixbyite In₂O₃(111), with 3.4 bridging OH per nm²"}, {"series": "on hydroxylated bixbyite In₂O₃(111), with 3.4 bridging OH per nm²: SnL₄ binds at O–H and loses L as HL", "what_changes": "the ligand L", "here": "I"}], "method": {"slab": "The slab was cut from the bulk crystal, with 3 trilayers, of which the lowest is held. Water was split on it, at places that were sought with the learned potential PET-MAD and ranked in r²SCAN+rVV10. Its back has the same ending, which is held too. The cell has r²SCAN+rVV10's own lattice constants. For this record DFT relaxed all but the 49 held atoms of the slab's 138 (In₄₈H₁₂O₇₈), in a periodic cell of 14.32 by 14.32 Å at 120° (1.78 nm²) that is 27.5 Å high.", "dft": "Plane-wave PAW DFT in our DFT code, with a cutoff of 540 eV (around which the plane waves fade out), the Γ point alone, Gaussian smearing of 0.01 eV and a dipole correction. Each gas is one molecule in a box, at the same cutoff. Structures were converged on r²SCAN+rVV10's own forces, to 0.03 eV/Å unless a doubt says otherwise, by our optimiser, in which a learned potential only chooses the next point. Each energy is then a single point with a search for lower electronic states, magnetic ones included. The values in HSE06-D3(BJ), rev-vdW-DF2, RPBE and ωB97M-V are such single points on r²SCAN+rVV10's structures, and not those methods' own minima or saddles. RPBE has no dispersion term, so can put a state that dispersion binds, as it does a large adsorbed molecule, far too high.", "search": "Paths were searched with the potential PET-MAD (PET-MAD-S 1.6, learned from r²SCAN without spin), with D3(BJ) added. From 28 choices of reacting atoms it relaxed 198 poses with the bonds half made, tried to climb from 34 of them to saddles, and drove the bonds from 20 other starts, and found 8 paths, repeats included. The choices were of these sorts: at an OH bonded to two In, with that group's own hydrogen; at an OH bonded to three In, with that group's own hydrogen; at an OH bonded to three In, with the proton of a neighbour, an OH bonded to three In; at an OH bonded to three In, with the proton of a neighbour, an OH bonded to two In; at an OH bonded to two In, with the proton of a neighbour, an OH bonded to three In; at an O atom bonded to three In, with the proton of a neighbour, an OH bonded to two In; at an OH bonded to two In, with that group's own hydrogen, from a start that also touches an O atom bonded to four In; at an OH bonded to three In, with that group's own hydrogen, from a start that also touches an OH bonded to three In; and 2 more. A second learned potential made 161 further searches for saddles and relaxed 200 poses of the adsorbed gas. 5 of the lowest paths were then tried in DFT. The record gives one that runs downhill from the gas if there is one, and otherwise the lowest, preferring those without side reactions. Each saddle has a negative curvature in DFT, and was followed down on both sides. A lower path, or another reaction altogether, may exist. Any barrier between the gas and the path's start wasn't searched for in DFT.", "zero_point_terms": "They are harmonic, from the vibrations of 13 atoms at and around the reacting bonds, with all the others held. Each is for r²SCAN+rVV10's own states, and needn't suit a method whose value is between others.", "warnings": "The optimiser's points go through the program's interface for dynamics, which can warn of a trajectory's energy whenever the search jumps to an unrelated structure. A real change of electronic state at a given structure shows against its single point, and is then listed as a doubt."}, "known_errors": ["This sort of step missed our check against measurements. Against 4 measured apparent activation energies, of silanes with silica's OH and of water with Al–CH₃, with zero-point terms added, r²SCAN+rVV10 was off by 0.27 eV on average (31% of their mean size), and too low in 2. On the same structures the error was 0.26 eV (30%) in HSE06-D3(BJ), 0.28 eV (33%) in rev-vdW-DF2, 0.48 eV (56%) in RPBE. Of 5 differences over 0.3 eV between those cases, r²SCAN+rVV10 had the right sign in 3, and was off by 0.45 eV (55%) on average. One reference was measured in supercritical CO₂, and one is our slope through two measured rates. No barrier of a metal precursor, or on a nitride, was checked. As a rough test of energies, one molecule's ligand exchanges in r²SCAN+rVV10 released this share of a whole cycle's measured heat, which includes the film's condensation: 72% for Al₂O₃.", "In 97 random steps of this kind, searched with one potential, a second search with twice the tries found a path more than 0.1 eV lower, or one with no barrier, in 16, where barriers averaged 0.9 eV. Three slower ones hadn't ended, and neither search can find a mechanism that wasn't among its routes.", "On our structures, mostly of non-metals, VASP's single points repeated 133 of r²SCAN+rVV10's barriers to 0.008 eV on average (1% of their mean size), and 159 reaction energies to 0.012 eV (1%). A finer k-mesh moved such values by under 0.01 eV on average (under 1%), and by 0.17 eV at most.", "Energies are electronic ones, extrapolated to no smearing, with no zero-point, thermal or entropy terms and no spin–orbit coupling. They hold for this slab and coverage, and the slab's size wasn't varied for this case."], "doubts": ["Some of these results are doubtful; see the notes after them."], "reacting_bonds": {"site_and_mechanism": "at an OH bonded to three In, with that group's own hydrogen, from a start that also touches an O atom bonded to three In", "bonds_to_form": ["H134–I141", "Sn139–O128"], "bonds_to_break": ["O128–H134"], "pairs_that_the_search_drew_together": ["Sn139–O125"], "bonds_free_to_break_or_stay": ["Sn139–I141"]}, "outcome": "4 saddles were found on the path. The path's largest rise is from the adsorbed complex to the products apart.", "values": [{"quantity": "barrier", "definition": "The energy of saddle 4 less that of the adsorbed complex. It's the path's largest rise from a minimum to a later saddle. The path itself starts 0.25 eV above the latter, and no barrier between those two was calculated.", "eV": {"r²SCAN+rVV10": 1.58, "HSE06-D3(BJ)": 1.67, "rev-vdW-DF2": 1.34, "RPBE": 1.24}, "agreement": "The slab's 3 methods with dispersion span 0.33 eV, or 21% of r²SCAN+rVV10's value.", "zero_point_term_to_add_eV": {"r²SCAN+rVV10": -0.16}}, {"quantity": "saddle's energy from the gas", "definition": "The energy of saddle 4 less that of the reactants apart. It's negative where the saddle lies below the gas's level.", "eV": null}, {"quantity": "reverse barrier, out of an earlier well", "definition": "The energy of saddle 1 less that of intermediate 3. It's the largest such rise on the way back from the path's end. In RPBE, another of the path's saddles or minima gives a larger value, which is the one given. Intermediate 3 comes before the step's own change is complete, and from the path's end back to it the largest rise is only 0.15 eV in r²SCAN+rVV10.", "eV": {"r²SCAN+rVV10": 0.43, "HSE06-D3(BJ)": 0.5, "rev-vdW-DF2": 0.29, "RPBE": 0.14}, "agreement": "The slab's 3 methods with dispersion span 0.21 eV, or 49% of r²SCAN+rVV10's value.", "zero_point_term_to_add_eV": {"r²SCAN+rVV10": -0.03}}, {"quantity": "largest rise", "definition": "Each method's own largest rise from one state to a later one, between the reactants and the products, among the states that it calculated. In r²SCAN+rVV10 it's from the adsorbed complex to the products apart.", "eV": {"r²SCAN+rVV10": 1.84, "HSE06-D3(BJ)": 2.04, "rev-vdW-DF2": 1.53, "RPBE": 1.61}, "agreement": "The slab's 3 methods with dispersion span 0.51 eV, or 28% of r²SCAN+rVV10's value.", "zero_point_term_to_add_eV": {"r²SCAN+rVV10": -0.17}}, {"quantity": "adsorption energy", "definition": "The energy of the adsorbed complex less that of the reactants apart. It's negative where the gas binds. The value includes a change of the surface's own, in which In115–O130 parted. Only places near the reacting sites were searched.", "eV": {"r²SCAN+rVV10": -1.74, "HSE06-D3(BJ)": -2.11, "rev-vdW-DF2": -1.27, "RPBE": 0.37}, "agreement": "The slab's 3 methods with dispersion agree on the sign, and span 0.84 eV, or 48% of r²SCAN+rVV10's value. RPBE, without dispersion, has the opposite sign to r²SCAN+rVV10.", "zero_point_term_to_add_eV": {"r²SCAN+rVV10": 0.02}}, {"quantity": "reaction energy", "definition": "The energy of the products apart less that of the reactants apart. It's negative where the step releases energy. The surface after was relaxed from this path's end, and may not be in its lowest form.", "eV": {"r²SCAN+rVV10": 0.11, "HSE06-D3(BJ)": -0.07, "rev-vdW-DF2": 0.26, "RPBE": 1.24}, "agreement": "The slab's 3 methods with dispersion disagree on the sign, and span 0.33 eV, or 300% of r²SCAN+rVV10's value. RPBE, without dispersion, has the same sign as r²SCAN+rVV10.", "zero_point_term_to_add_eV": {"r²SCAN+rVV10": -0.15}}, {"quantity": "reaction energy to the lowest product found", "definition": "The same equation's energy, to the lowest product of a separate search over sites and conformers, which a learned potential proposed and DFT relaxed. No path to that product was calculated. This case's series take this value. Its route or site, before it relaxed: at an OH bonded to two In, with the proton of a neighbour, an OH bonded to three In. In it O128 is bonded to Sn139, In108, In105 and In115; O130 is bonded to H138, Sn139 and In115; Sn139 is bonded to O128, O130, I143, I140 and I142.", "eV": {"r²SCAN+rVV10": -0.29, "HSE06-D3(BJ)": -0.55, "rev-vdW-DF2": -0.08, "RPBE": 0.86}, "agreement": "The slab's 3 methods with dispersion agree on the sign, and span 0.47 eV, or 162% of r²SCAN+rVV10's value. RPBE, without dispersion, has the opposite sign to r²SCAN+rVV10."}, {"quantity": "reaction energy before anything leaves", "definition": "The energy of the path's end less that of the reactants apart.", "eV": {"r²SCAN+rVV10": -0.31, "HSE06-D3(BJ)": -0.57, "rev-vdW-DF2": -0.08, "RPBE": 1.47}, "agreement": "The slab's 3 methods with dispersion agree on the sign, and span 0.49 eV, or 158% of r²SCAN+rVV10's value. RPBE, without dispersion, has the opposite sign to r²SCAN+rVV10.", "zero_point_term_to_add_eV": {"r²SCAN+rVV10": -0.11}}, {"quantity": "desorption energy of what leaves", "definition": "The energy of the products apart less that of the path's end. It includes the surface's relaxation afterwards, and no barrier to it was searched for.", "eV": {"r²SCAN+rVV10": 0.42, "HSE06-D3(BJ)": 0.5, "rev-vdW-DF2": 0.34, "RPBE": -0.23}, "agreement": "The slab's 3 methods with dispersion agree on the sign, and span 0.16 eV, or 38% of r²SCAN+rVV10's value. RPBE, without dispersion, has the opposite sign to r²SCAN+rVV10.", "zero_point_term_to_add_eV": {"r²SCAN+rVV10": -0.04}}], "rate_constants": {"about": "log₁₀ of rates in s⁻¹ over one saddle at one site, by harmonic transition-state theory. Each takes its method's energies, and r²SCAN+rVV10's quantum vibrations of the atoms that the zero-point terms cover, with those under 50 cm⁻¹ raised to that. The spread is that of the methods with dispersion. It isn't the whole error, since tunnelling, other paths, anharmonic motion and the other atoms' entropy are left out. None is given where a barrier is too low for the theory, or from a molecule that the method binds by under 3kT. They haven't been checked against measurements, and aren't rates of growth or etching.", "tables": [{"of": "From the adsorbed complex over saddle 4. The molecule can desorb instead, so this doesn't rank gases by how readily they react. The products lie above this saddle, so the whole step can be far slower.", "rates": [{"celsius": 100, "log10_per_second": {"r²SCAN+rVV10": -5.7, "HSE06-D3(BJ)": -7.0, "rev-vdW-DF2": -2.5, "RPBE": null}, "spread_in_decades": 4.5}, {"celsius": 200, "log10_per_second": {"r²SCAN+rVV10": -1.5, "HSE06-D3(BJ)": -2.5, "rev-vdW-DF2": 1.0, "RPBE": null}, "spread_in_decades": 3.5}, {"celsius": 300, "log10_per_second": {"r²SCAN+rVV10": 1.2, "HSE06-D3(BJ)": 0.3, "rev-vdW-DF2": 3.3, "RPBE": null}, "spread_in_decades": 3.0}, {"celsius": 400, "log10_per_second": {"r²SCAN+rVV10": 3.1, "HSE06-D3(BJ)": 2.4, "rev-vdW-DF2": 4.9, "RPBE": null}, "spread_in_decades": 2.5}]}, {"of": "Backwards from intermediate 3 over saddle 1. In RPBE another saddle or minimum gives a larger rise, so there the step is probably slower.", "rates": [{"celsius": 100, "log10_per_second": {"r²SCAN+rVV10": 6.9, "HSE06-D3(BJ)": 6.0, "rev-vdW-DF2": 8.9, "RPBE": 11.5}, "spread_in_decades": 2.9}, {"celsius": 200, "log10_per_second": {"r²SCAN+rVV10": 8.1, "HSE06-D3(BJ)": 7.4, "rev-vdW-DF2": 9.6, "RPBE": 11.7}, "spread_in_decades": 2.2}, {"celsius": 300, "log10_per_second": {"r²SCAN+rVV10": 8.8, "HSE06-D3(BJ)": 8.3, "rev-vdW-DF2": 10.1, "RPBE": 11.8}, "spread_in_decades": 1.8}, {"celsius": 400, "log10_per_second": {"r²SCAN+rVV10": 9.4, "HSE06-D3(BJ)": 8.9, "rev-vdW-DF2": 10.5, "RPBE": 11.9}, "spread_in_decades": 1.6}]}]}, "notes": ["The first search's path had its top at -0.16 eV from the reactants apart in r²SCAN+rVV10, and a saddle at which none of the step's bonds was clearly changing. So the search was repeated from another seed. That gave a path whose saddles and end reach -0.54 eV, and whose last energy, with any further reactions, is +0.15 eV. It was less sound or not clearly better, so this record gives the first. The first's last energy is +0.11 eV."], "states": {"about": "All of these are r²SCAN+rVV10's, unless a key names another method. An atom's number is its place in the cell, and a bonded neighbour is any atom within about 1.3 times the sum of the covalent radii, which at a saddle can be a mere contact. Energies count from the surface before the step, with any arriving gas far away. An imaginary wavenumber is from DFT's curvature along a direction that the optimiser's model gave, so its size is a lower limit. Stiff vibrations are the harmonic ones above 1300 cm⁻¹, of the atoms around the reacting bonds alone. A slab's gap and edges are those of the whole thin slab at its k-points, surface states and underside included, so they aren't the material's own. Where a molecule has no bound empty level, its LUMO is a state of its box. The dipole is the whole cell's, and is positive where its positive end is on top.", "in_order": [{"state": "the surface before the step", "is": "a minimum", "lengths_Å": {"O128–H134": 0.96}, "stiff_vibrations_per_cm": [3813], "bonded_neighbours_Å": {"O125": "In105 2.12, In112 2.13, In116 2.17", "O128": "H134 0.96, In108 2.28, In115 2.31, In105 2.43", "H134": "O128 0.96"}, "bader_charges_e": {"O125": -1.26, "O128": -1.26, "H134": 0.57}, "gap_eV": {"r²SCAN+rVV10": 1.77, "HSE06-D3(BJ)": 2.74}, "band_edges_from_the_vacuum_eV": {"r²SCAN+rVV10": {"highest_filled": -5.77, "lowest_empty": -4.0}, "HSE06-D3(BJ)": {"highest_filled": -6.43, "lowest_empty": -3.69}}, "dipole_e_Å": 0.02}, {"state": "the arriving gas", "is": "a molecule of SnI₄", "lengths_Å": {"Sn139–I141": 2.68}, "bonded_neighbours_Å": {"Sn139": "I142 2.68, I141 2.68, I143 2.68, I140 2.68", "I141": "Sn139 2.68"}, "bader_charges_e": {"Sn139": 1.3, "I141": -0.33}, "homo_lumo_gap_eV": {"r²SCAN+rVV10": 2.84, "HSE06-D3(BJ)": 3.5}}, {"state": "the adsorbed complex", "is": "a minimum off the path, the lowest that was found with the gas whole, which may lie at another site", "energy_eV": -1.74, "lengths_Å": {"Sn139–I141": 2.99, "Sn139–O130": 2.01, "I141–In104": 3.12}, "stiff_vibrations_per_cm": [3796], "bonded_neighbours_Å": {"In104": "O99 2.10, O119 2.10, O101 2.20, O80 2.22, O96 2.27, I141 3.12", "O130": "H138 0.98, Sn139 2.01, In109 2.30", "Sn139": "O130 2.01, I142 2.70, I143 2.77, I140 2.78, I141 2.99", "I141": "Sn139 2.99, In104 3.12"}, "bader_charges_e": {"In104": 1.87, "O130": -1.23, "Sn139": 1.61, "I141": -0.47, "sum over the atoms from the gas": 0.0}, "gap_eV": {"r²SCAN+rVV10": 1.72, "HSE06-D3(BJ)": 2.5}, "dipole_e_Å": -0.64, "other_bonds_since_the_reactants": "In102–I143, In104–I141 and O130–Sn139 formed, and In115–O130 parted"}, {"state": "the path's start", "is": "a minimum", "energy_eV": -1.49, "lengths_Å": {"H134–I141": 2.45, "Sn139–O128": 4.03, "O128–H134": 0.97, "Sn139–O125": 2.03, "Sn139–I141": 2.85}, "other_bonds_since_the_reactants": "In112–I142 formed"}, {"state": "saddle 1", "is": "a saddle", "energy_eV": -1.05, "lengths_Å": {"H134–I141": 2.26, "Sn139–O128": 4.03, "O128–H134": 1.0, "Sn139–O125": 2.0, "Sn139–I141": 3.98}, "angles_deg": {"O128–H134–I141": 157, "Sn139–I141–H134": 64, "H134–O128–Sn139": 59, "I141–Sn139–O128": 47}, "imaginary_wavenumber_per_cm": 39, "stiff_vibrations_per_cm": [3056], "bonded_neighbours_Å": {"O125": "Sn139 2.00, In105 2.31, In112 2.37, In116 2.46", "O128": "H134 1.00, In108 2.20, In105 2.27, In115 2.29", "H134": "O128 1.00", "Sn139": "O125 2.00, I140 2.68, I143 2.71, I142 2.72", "I141": "none"}, "bader_charges_e": {"O125": -1.26, "O128": -1.29, "H134": 0.57, "Sn139": 1.58, "I141": -0.66}, "gap_eV": {"r²SCAN+rVV10": 0.72, "HSE06-D3(BJ)": 1.27}, "dipole_e_Å": -0.97, "other_bonds_since_the_reactants": "In112–I142 formed"}, {"state": "intermediate 1", "is": "a minimum", "energy_eV": -1.38, "lengths_Å": {"H134–I141": 2.5, "Sn139–O128": 4.12, "O128–H134": 0.99, "Sn139–O125": 2.0, "Sn139–I141": 4.7}}, {"state": "saddle 2", "is": "a saddle", "energy_eV": -1.29, "lengths_Å": {"H134–I141": 2.35, "Sn139–O128": 3.57, "O128–H134": 0.98, "Sn139–O125": 1.98, "Sn139–I141": 5.31}, "angles_deg": {"O128–H134–I141": 147, "Sn139–I141–H134": 31, "H134–O128–Sn139": 80, "I141–Sn139–O128": 36}, "imaginary_wavenumber_per_cm": 60, "stiff_vibrations_per_cm": [3381], "bonded_neighbours_Å": {"O125": "Sn139 1.98, In112 2.28, In105 2.34, In116 2.44", "O128": "H134 0.98, In105 2.16, In108 2.18", "H134": "O128 0.98", "Sn139": "O125 1.98, I140 2.66, I142 2.68, I143 2.70", "I141": "In115 3.14"}, "bader_charges_e": {"O125": -1.26, "O128": -1.31, "H134": 0.58, "Sn139": 1.59, "I141": -0.61}, "gap_eV": {"r²SCAN+rVV10": 0.99, "HSE06-D3(BJ)": 1.63}, "dipole_e_Å": -0.66, "other_bonds_since_the_reactants": "In115–I141 formed"}, {"state": "intermediate 2", "is": "a minimum", "energy_eV": -1.3, "lengths_Å": {"H134–I141": 2.34, "Sn139–O128": 3.25, "O128–H134": 0.98, "Sn139–O125": 1.98, "Sn139–I141": 5.22}, "other_bonds_since_the_reactants": "In115–I141 formed, and In115–O128 parted"}, {"state": "saddle 3", "is": "a saddle", "energy_eV": -1.3, "lengths_Å": {"H134–I141": 2.33, "Sn139–O128": 2.88, "O128–H134": 0.98, "Sn139–O125": 1.99, "Sn139–I141": 4.98}, "angles_deg": {"O128–H134–I141": 159, "Sn139–I141–H134": 28, "H134–O128–Sn139": 95, "I141–Sn139–O128": 38}, "imaginary_wavenumber_per_cm": 33, "stiff_vibrations_per_cm": [3379], "bonded_neighbours_Å": {"O125": "Sn139 1.99, In112 2.24, In105 2.32, In116 2.40", "O128": "H134 0.98, In105 2.18, In108 2.27", "H134": "O128 0.98", "Sn139": "O125 1.99, I140 2.67, I142 2.71, I143 2.71", "I141": "In115 3.02"}, "bader_charges_e": {"O125": -1.26, "O128": -1.29, "H134": 0.56, "Sn139": 1.62, "I141": -0.57}, "gap_eV": {"r²SCAN+rVV10": 1.15, "HSE06-D3(BJ)": 1.83}, "dipole_e_Å": -0.66, "other_bonds_since_the_reactants": "In115–I141 formed, and In115–O128 parted"}, {"state": "intermediate 3", "is": "a minimum", "energy_eV": -1.49, "lengths_Å": {"H134–I141": 2.28, "Sn139–O128": 2.11, "O128–H134": 0.98, "Sn139–O125": 2.04, "Sn139–I141": 4.71}, "stiff_vibrations_per_cm": [3329], "bonded_neighbours_Å": {"O125": "Sn139 2.04, In112 2.17, In105 2.30, In116 2.35", "O128": "H134 0.98, Sn139 2.11, In105 2.19", "H134": "O128 0.98", "Sn139": "O125 2.04, O128 2.11, I140 2.71, I143 2.75, I142 2.79", "I141": "In115 2.96"}, "bader_charges_e": {"O125": -1.28, "O128": -1.29, "H134": 0.57, "Sn139": 1.77, "I141": -0.54}, "gap_eV": {"r²SCAN+rVV10": 1.33, "HSE06-D3(BJ)": 2.04}, "dipole_e_Å": -0.97, "other_bonds_since_the_reactants": "In112–I142 and In115–I141 formed, and In108–O128 and In115–O128 parted"}, {"state": "saddle 4", "is": "a saddle", "energy_eV": -0.16, "lengths_Å": {"H134–I141": 1.62, "Sn139–O128": 2.09, "O128–H134": 2.59, "Sn139–O125": 2.06, "Sn139–I141": 4.8}, "angles_deg": {"O128–H134–I141": 139, "Sn139–I141–H134": 13, "H134–O128–Sn139": 87, "I141–Sn139–O128": 54}, "imaginary_wavenumber_per_cm": 216, "stiff_vibrations_per_cm": [2217], "bonded_neighbours_Å": {"O125": "Sn139 2.06, In105 2.23, In116 2.28, In112 2.31", "O128": "Sn139 2.09, In105 2.23, In108 2.30", "H134": "I141 1.62", "Sn139": "O125 2.06, O128 2.09, I140 2.73, I143 2.76, I142 2.87", "I141": "H134 1.62"}, "bader_charges_e": {"O125": -1.27, "O128": -1.28, "H134": -0.03, "Sn139": 1.76, "I141": 0.04}, "gap_eV": {"r²SCAN+rVV10": 1.64, "HSE06-D3(BJ)": 2.36}, "dipole_e_Å": -0.83, "other_bonds_since_the_reactants": "In112–I142 formed, and In115–O128 parted"}, {"state": "the path's end", "is": "a minimum", "energy_eV": -0.31, "lengths_Å": {"H134–I141": 1.63, "Sn139–O128": 2.09, "O128–H134": 4.32, "Sn139–O125": 2.08, "Sn139–I141": 4.9}, "stiff_vibrations_per_cm": [2227], "bonded_neighbours_Å": {"O125": "Sn139 2.08, In105 2.22, In116 2.29, In112 2.34", "O128": "Sn139 2.09, In105 2.21, In108 2.27", "H134": "I141 1.63", "Sn139": "O125 2.08, O128 2.09, I140 2.72, I143 2.77, I142 2.87", "I141": "H134 1.63"}, "bader_charges_e": {"O125": -1.27, "O128": -1.28, "H134": -0.08, "Sn139": 1.76, "I141": 0.09}, "gap_eV": {"r²SCAN+rVV10": 1.66, "HSE06-D3(BJ)": 2.38}, "dipole_e_Å": -0.82, "other_bonds_since_the_reactants": "In115–O128 parted"}, {"state": "the surface after the step", "is": "a minimum", "lengths_Å": {"Sn139–O128": 2.1, "Sn139–O125": 2.05}, "bonded_neighbours_Å": {"O125": "Sn139 2.05, In105 2.19, In116 2.22", "O128": "Sn139 2.10, In108 2.24, In105 2.30, In115 2.36", "Sn139": "O125 2.05, O128 2.10, I140 2.71, I142 2.81, I143 2.81"}, "bader_charges_e": {"O125": -1.26, "O128": -1.29, "Sn139": 1.78}, "gap_eV": {"r²SCAN+rVV10": 1.54, "HSE06-D3(BJ)": 2.23}, "band_edges_from_the_vacuum_eV": {"r²SCAN+rVV10": {"highest_filled": -6.61, "lowest_empty": -5.07}, "HSE06-D3(BJ)": {"highest_filled": -7.04, "lowest_empty": -4.81}}, "dipole_e_Å": -1.03, "other_bonds_since_the_reactants": "In112–O125 parted"}, {"state": "the leaving gas", "is": "a molecule of HI", "lengths_Å": {"H134–I141": 1.61}, "stiff_vibrations_per_cm": [2320], "bonded_neighbours_Å": {"H134": "I141 1.61", "I141": "H134 1.61"}, "bader_charges_e": {"H134": -0.06, "I141": 0.06}, "homo_lumo_gap_eV": {"r²SCAN+rVV10": 5.62, "HSE06-D3(BJ)": 6.2}}]}, "structures": {"about": "Positions in Å of the reacting groups and the atoms that hold them, with the vacuum along +z. The slab is periodic in its plane, so two bonded atoms may be printed a cell apart. The minima and saddles are r²SCAN+rVV10's.", "the path's start": "In105 5.32 9.49 14.09; In108 7.19 12.40 14.19; In112 7.34 6.16 14.48; In115 3.70 12.58 14.46; In116 8.84 9.36 14.53; O125 6.74 8.29 15.36; O128 5.50 11.49 15.31; H134 5.47 11.34 16.27; Sn139 6.26 8.09 17.33; I140 4.28 6.24 18.02; I141 4.31 10.06 18.00; I142 8.12 6.00 17.66; I143 8.20 9.85 18.42", "saddle 1": "In105 5.32 9.51 14.07; In108 7.18 12.39 14.21; In112 7.33 6.15 14.44; In115 3.68 12.56 14.52; In116 8.84 9.35 14.50; O125 6.79 8.28 15.35; O128 5.52 11.42 15.28; H134 5.38 11.36 16.26; Sn139 6.38 8.04 17.29; I140 3.95 7.23 18.07; I141 4.22 11.26 18.20; I142 7.83 5.79 17.79; I143 7.98 9.84 18.53", "saddle 2": "In105 5.34 9.48 14.06; In108 7.18 12.36 14.24; In112 7.32 6.16 14.42; In115 3.64 12.63 14.62; In116 8.86 9.34 14.45; O125 6.87 8.21 15.30; O128 5.82 11.11 15.40; H134 5.50 11.38 16.28; Sn139 6.50 8.14 17.24; I140 4.01 8.61 18.06; I141 4.50 13.05 17.61; I142 7.36 5.72 18.00; I143 8.11 9.93 18.48", "saddle 3": "In105 5.35 9.48 14.04; In108 7.18 12.32 14.28; In112 7.31 6.17 14.44; In115 3.58 12.67 14.62; In116 8.87 9.34 14.42; O125 6.90 8.23 15.23; O128 6.07 10.84 15.59; H134 5.51 11.29 16.26; Sn139 6.49 8.46 17.16; I140 4.00 8.83 18.03; I141 4.54 13.03 17.45; I142 7.29 6.01 17.97; I143 8.19 10.09 18.49", "saddle 4": "In105 5.35 9.53 13.94; In108 7.17 12.30 14.32; In112 7.29 6.24 14.54; In115 3.63 12.62 14.46; In116 8.86 9.34 14.40; O125 6.89 8.44 15.14; O128 5.82 10.95 15.59; H134 4.96 12.22 17.68; Sn139 6.27 9.36 16.88; I140 3.78 9.41 18.00; I141 4.81 13.75 18.20; I142 7.11 6.80 17.87; I143 8.00 10.74 18.53", "the path's end": "In105 5.35 9.52 13.92; In108 7.16 12.31 14.30; In112 7.29 6.25 14.54; In115 3.65 12.58 14.49; In116 8.85 9.34 14.41; O125 6.87 8.47 15.16; O128 5.76 10.99 15.52; H134 4.92 13.16 19.15; Sn139 6.22 9.47 16.87; I140 3.72 9.35 17.94; I141 4.42 13.93 17.80; I142 7.25 7.02 17.95; I143 7.76 11.06 18.52"}, "notes_on_the_results": {"doubts": ["At saddle 4 none of the step's own bonds is clearly forming or breaking: each is either well beyond a bond's length or little changed by the unstable mode, in which H134 moves most. So it's either a very loose saddle or that of another motion on the way, such as a group's turning. Values that rest on it are this path's, and a better path may lie lower."]}, "run_times": ["search for the step's paths with the learned potential PET-MAD and D3(BJ), 2 runs (143 atoms): 6,401 to 11,825 s each on 16 vCPUs (AMD EPYC).", "first guesses at the step's saddles with the learned potential PET-MAD and D3(BJ), 2 runs (143 atoms): 556 to 792 s each on 16 vCPUs (AMD EPYC).", "searches for saddles and their ends with a learned potential, and not DFT, 6 runs (143 atoms): 42 to 494 s each on one shared H100.", "turning groups about their bonds, with no energies, 2 runs: 2 to 3 s each on 4 vCPUs (Intel Xeon).", "relaxations with a learned potential, and not DFT, 3 runs (141 to 143 atoms): 22 to 33 s each on one shared H100.", "checks of the proposed structures with the learned potential PET-MAD and D3(BJ), 3 runs (143 atoms): 41 to 602 s each on 8 vCPUs (AMD EPYC).", "r²SCAN+rVV10 relaxation in our DFT code, with the learned potential PET-MAD choosing the steps, 12 runs (138 to 143 atoms): 53 to 359 s each on 16 vCPUs (AMD EPYC, Intel Xeon).", "r²SCAN+rVV10 single point in our DFT code, with a search for lower electronic states, 24 runs (138 to 143 atoms): 74 to 518 s each on 16 vCPUs (AMD EPYC, AMD EPYC 9755, Intel Xeon, Intel Xeon 6975P-C).", "r²SCAN+rVV10 relaxation of a molecule in our DFT code, with the learned potential PET-MAD choosing the steps, 3 runs (2 to 5 atoms): 18 to 26 s each on 8 vCPUs (AMD EPYC, Intel Xeon).", "r²SCAN+rVV10 single point of a molecule in our DFT code, with a search for lower electronic states, 3 runs (2 to 5 atoms): 20 to 61 s each on 8 vCPUs (AMD EPYC 9755, Intel Xeon).", "r²SCAN+rVV10 search for saddles and their ends in our DFT code, with the learned potential PET-MAD choosing the steps, 6 runs (143 atoms): 1,056 to 12,439 s each on 16 vCPUs (AMD EPYC, Intel Xeon).", "search for the lowest product with the learned potential PET-MAD and D3(BJ) (143 atoms): 544 s on 16 vCPUs (AMD EPYC).", "rev-vdW-DF2 single point in our DFT code, with a search for lower electronic states, 4 runs (138 to 143 atoms): 66 to 210 s each on 16 vCPUs (AMD EPYC, AMD EPYC 9755, Intel Xeon).", "RPBE single point in our DFT code, with a search for lower electronic states, 4 runs (138 to 143 atoms): 53 to 293 s each on 16 vCPUs (AMD EPYC, AMD EPYC 9755, Intel Xeon).", "HSE06-D3(BJ) single point in our DFT code, with a search for lower electronic states, 3 runs (141 to 143 atoms): 19 to 24 s each on one H100.", "ωB97M-V single point in our DFT code, with a search for lower electronic states, 3 runs (141 to 143 atoms): 43 to 48 s each on one H100.", "rev-vdW-DF2 single point of a molecule in our DFT code, with a search for lower electronic states, 3 runs (2 to 5 atoms): 15 to 40 s each on 8 vCPUs (AMD EPYC 9755, Intel Xeon).", "RPBE single point of a molecule in our DFT code, with a search for lower electronic states, 3 runs (2 to 5 atoms): 9 to 37 s each on 8 vCPUs (AMD EPYC 9755, Intel Xeon).", "HSE06-D3(BJ) single point of a molecule in our DFT code, with a search for lower electronic states (5 atoms): 16 s on one H100.", "HSE06-D3(BJ) single point of a molecule in our DFT code, with a search for lower electronic states, 2 runs (2 atoms): 17 to 18 s each on 8 vCPUs (AMD EPYC 9755, Intel Xeon).", "HSE06-D3(BJ) single point in our DFT code, with a search for lower electronic states (138 atoms): 20 s on one H200.", "rev-vdW-DF2 single points on 7 structures in our DFT code, with a search for lower electronic states (143 atoms): 943 s on 16 vCPUs (Intel Xeon).", "RPBE single points on 7 structures in our DFT code, with a search for lower electronic states (143 atoms): 547 s on 16 vCPUs (Intel Xeon 6975P-C).", "HSE06-D3(BJ) single points on 7 structures in our DFT code, with a search for lower electronic states (143 atoms): 130 s on one H100.", "r²SCAN+rVV10 force constants by finite differences in our DFT code, 15 runs (138 to 143 atoms): 621 to 3,162 s each on 16 vCPUs (AMD EPYC, AMD EPYC 9755, Intel Xeon, Intel Xeon 6975P-C).", "r²SCAN+rVV10 force constants by finite differences in our DFT code, 3 runs (2 to 5 atoms): 34 to 98 s each on 8 vCPUs (AMD EPYC, AMD EPYC 9755, Intel Xeon).", "ωB97M-V single point of a molecule in our DFT code, with a search for lower electronic states (5 atoms): 11 s on one H100.", "ωB97M-V single point of a molecule in our DFT code, with a search for lower electronic states (2 atoms): 34 s on 8 vCPUs (AMD EPYC).", "ωB97M-V single point in our DFT code, with a search for lower electronic states (138 atoms): 40 s on one H200.", "rev-vdW-DF2 single points on 4 structures in our DFT code, with a search for lower electronic states (143 atoms): 961 s on 16 vCPUs (Intel Xeon).", "RPBE single points on 4 structures in our DFT code, with a search for lower electronic states (143 atoms): 1,184 s on 16 vCPUs (Intel Xeon).", "HSE06-D3(BJ) single points on 4 structures in our DFT code, with a search for lower electronic states (143 atoms): 85 s on one H100.", "ωB97M-V single points on 4 structures in our DFT code, with a search for lower electronic states (143 atoms): 169 s on one H100."]}